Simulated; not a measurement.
{"formula": "Ag2Ta4O11", "space_group": "R-3c", "property": "electronic permittivity and Born charges", "method": {"name": "HSE06 perturbation theory, with the ions held, on the structure from r²SCAN", "program": "dft", "known_error": "In our tests of HSE06 on 19 crystals without moments, the electronic permittivity was typically 2% from the measured one, and at worst 35% too low."}, "notes": ["The indices and the reflectance, at normal incidence, hold well below the gap and above the vibrations, and the polarisability is by Clausius and Mossotti's relation. A single permittivity is a mean over directions, and the single index and the reflectance follow from the mean electronic permittivity. The principal indices are listed lowest first, and the birefringence is their spread.", "Tensors have x along a and y in the plane of a and b, and a Born tensor is that of the atom at its site's listed position, with a row for each direction of the field. An element's sites are numbered in the structure's order.", "The structure's stability wasn't tested in HSE06.", "The values leave out spin–orbit coupling.", "The remaining notes are on the crystal's structure and ground state.", "r²SCAN puts Cu's and Ag's filled d levels too high, so such a compound's gap is typically 0.8 to 1.5 eV too narrow, and can close."], "structure": {"cell": {"a": 6.213, "c": 36.957}, "sites": [["Ag", "12c", 0, 0, 0.1707], ["Ta", "6b", 0, 0, 0], ["Ta", "18e", 0.3635, 0, 0.25], ["O", "12c", 0, 0, 0.0932], ["O", "18e", 0.752, 0, 0.25], ["O", "36f", 0.0347, 0.2768, 0.531]], "relaxed_in": "r²SCAN", "starting_structure": "a calculated one from the Materials Project"}, "values": {"electronic_permittivity": 4.98, "refractive_index": 2.23, "principal_refractive_indices": [2.211, 2.211, 2.272], "birefringence": 0.061, "reflectance_below_the_gap": 0.145, "electronic_polarisability_Å3_per_formula_unit": 28.0, "electronic_permittivity_tensor": [[4.89, 0, 0], [0, 4.89, 0], [0, 0, 5.16]], "born_charges_e": [{"site": "Ag", "mean": 1.53, "tensor": [[1.54, 0.03, 0], [-0.03, 1.54, 0], [0, 0, 1.5]]}, {"site": "Ta1", "mean": 7.79, "tensor": [[7.01, 0.19, 0], [-0.19, 7.01, 0], [0, 0, 9.36]]}, {"site": "Ta2", "mean": 7.19, "tensor": [[6.51, 0, 0], [0, 7.62, 1.35], [0, 0.59, 7.46]]}, {"site": "O1", "mean": -2.78, "tensor": [[-3.44, -0.14, 0], [0.14, -3.44, 0], [0, 0, -1.45]]}, {"site": "O2", "mean": -2.88, "tensor": [[-2.26, 0, 0], [0, -5.13, 0.06], [0, -0.15, -1.25]]}, {"site": "O3", "mean": -3.04, "tensor": [[-1.68, 0.55, 0.65], [0.54, -2.76, -1.38], [0.71, -1.42, -4.68]]}]}, "ground_state": {"method": "r²SCAN", "program": "dft", "energy_above_hull_meV_per_atom": 0, "magnetic_order": "none"}, "run_times": {"this_property": ["HSE06 single point (34 atoms, 16 k-points): 33 s on 16 vCPUs (AMD EPYC).", "HSE06 DFPT permittivity and Born charges with their ground state (34 atoms, 16 k-points): 11 min on 32 vCPUs (AMD EPYC).", "Together these used 6.0 vCPU-hours."]}}